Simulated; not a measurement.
{"formula": "Rh2Cm5O12", "space_group": "C2/m", "property": "relaxed structure and formation energy", "method": {"name": "r²SCAN", "program": "dft", "known_error": "On compounds of Pa to Cm in our tests, with or without rVV10, it missed over 50 measured formation enthalpies by 0.07 to 0.08 eV per atom and 147 volumes by 2.2% on average."}, "notes": ["DFT took every step of the relaxation. No distortion of lower symmetry was looked for, except any that an order of spins or orbitals brings, so the crystal may be unstable against one.", "The values with spin–orbit coupling rest on a further run, with no atom moved and the spins started along c. All the others leave it out. With Pa to Cm we haven't tested the coupling's effect on the formation energy against measurement, and it can differ much between functionals and between programs.", "The hull is built from a list of measured and predicted phases of these elements, in the same method. Most of those were relaxed by a learned potential and then loosely by DFT, which in a few left the potential's cell as it was.", "In our tests the cohesive energies of 22 transition metals missed by 0.4 eV per atom on average, and a compound carries its elements' errors in proportion.", "In our tests the cohesive energies of Th to Cm missed by up to 1 eV per atom.", "The density takes Cm's mass number as 247.", "The states at the Fermi level are averaged over about 0.1 eV.", "A label such as Cm1 counts that element's sites, in the structure's order.", "The formation energy is relative to fcc Rh, antiferromagnetic distorted double hcp Cm and O₂ molecules.", "Our list of phases has no other structure of this formula, so none was compared.", "Nearly all the compounds of Cm from which the hull is built are copies of like elements' compounds, so a missing competing phase is likelier than usual.", "Curium has no stable isotope, so this crystal is radioactive.", "Without a U, r²SCAN can turn an insulating oxide or halide with moments into a metal.", "The magnetic orders were compared without spin–orbit coupling, which is strong on Rh, and can change which is lowest.", "r²SCAN can give a metal moments that are too large, or that the real one lacks, and can choose the wrong order."], "structure": {"cell": {"a": 12.579, "b": 5.987, "c": 7.37, "beta": 107.01}, "sites": [["Rh", "4g", 0, 0.2458, 0], ["Cm", "2c", 0, 0, 0.5], ["Cm", "4i", 0.3069, 0, 0.6449], ["Cm", "4i", 0.3079, 0, 0.1635], ["O", "4i", -0.0007, 0, 0.1771], ["O", "4i", 0.4994, 0, 0.1831], ["O", "8j", 0.1525, 0.2493, 0.5743], ["O", "8j", 0.1638, 0.2617, 0.0839]], "relaxed_in": "r²SCAN", "before_relaxation": {"source": "a guess, made by putting other elements into another crystal's structure, with its cell estimated from like compounds, by learned potentials and a fit to DFT's volumes", "space_group": "C2/m", "cell": {"a": 12.641, "b": 6.036, "c": 7.476, "beta": 107.27}, "sites": [["Rh", "4g", 0, 0.2461, 0], ["Cm", "2c", 0, 0, 0.5], ["Cm", "4i", 0.3038, 0, 0.6413], ["Cm", "4i", 0.3081, 0, 0.1682], ["O", "4i", 0.0004, 0, 0.1773], ["O", "4i", 0.4999, 0, 0.1823], ["O", "8j", 0.153, 0.2491, 0.5754], ["O", "8j", 0.1634, 0.2632, 0.0819]]}}, "values": {"formation_energy_eV_per_atom": -2.679, "energy_above_hull_meV_per_atom": 0, "cohesive_energy_eV_per_atom": 6.04, "band_gap_eV": 0.0, "states_at_fermi_level_per_eV_per_atom": 0.35, "unenhanced_sommerfeld_coefficient_mJ_per_K2_per_mol_of_atoms": 0.84, "density_g_per_cm3": 10.22, "volume_Å3_per_atom": 13.97, "magnetic_order": "ferrimagnetic", "kind_of_order_is_decided_in_this_method": true, "net_moment_μB_per_formula_unit": 32.0, "formation_energy_with_spin_orbit_eV_per_atom": -2.678, "band_gap_with_spin_orbit_eV": 0.0, "states_at_fermi_level_with_spin_orbit_per_eV_per_atom": 0.41, "dimensions_of_bonding": 3, "is_polar": false, "nearest_neighbours_Å": {"Rh–O": 1.97, "Cm–O": 2.34}, "neighbours": {"Rh": "6 O (4 at 1.97 and 2 at 2.04 Å) [RhO₆ octahedron, angles 83 to 97°]", "Cm1": "6 O (4 at 2.37 and 2 at 2.38 Å) [CmO₆ octahedron, angles 78 to 102°]", "Cm2 and Cm3": "7 O at 2.34 to 2.42 Å", "O1": "2 Rh at 1.97 Å (97° apart) and 1 Cm at 2.38 Å", "O2": "2 Rh at 2.04 Å (97° apart) and 2 Cm at 2.37 and 2.40 Å", "O3": "4 Cm (2 at 2.37 and 2 at 2.38 Å)", "O4": "1 Rh at 1.97 Å and 3 Cm (1 at 2.34, 1 at 2.39 and 1 at 2.42 Å)"}, "shortest_distances_of_other_pairs_Å": {"Rh–Rh": 2.94, "Rh–Cm": 3.36, "Cm–Cm": 3.55}, "lowest_mixture_of_other_formulas": [{"formula": "Rh2Cm2O7", "space_group": "Fd-3m", "share_of_atoms": 0.496, "formation_energy_eV_per_atom": -2.149, "structure_is_by_analogy": true}, {"formula": "Cm7O12", "space_group": "R-3", "share_of_atoms": 0.429, "formation_energy_eV_per_atom": -3.306, "structure_is_by_analogy": true}, {"formula": "RhCmO3", "space_group": "Pnma", "share_of_atoms": 0.075, "formation_energy_eV_per_atom": -2.274, "structure_is_by_analogy": true}], "energy_above_that_mixture_meV_per_atom": -25}, "notes_on_the_results": {"notes": ["Through its 6 O, Rh shares edges with 2 Rh and 4 Cm, and corners with 4 Cm. Through its 6 O, Cm1 shares edges with 2 Cm, and corners with 4 Rh and 8 Cm (Cm–O–Cm 123 to 124°). Through its 7 O, Cm2 shares edges with 2 Rh and 7 Cm, and corners with 3 Cm. Through its 7 O, Cm3 shares edges with 2 Rh and 6 Cm, and corners with 2 Rh and 3 Cm.", "The relaxed crystal is itself among the listed phases, one built by analogy with a form of Sm₅Rh₂O₁₂."]}, "run_times": {"relaxation_and_ground_state": ["r²SCAN single point (19 atoms, 36 k-points, spin-polarised): 39 s on 4 vCPUs (AMD EPYC).", "r²SCAN single point, 54 runs (spin-polarised): from 20 s (19 atoms, 120 k-points, light settings) to 6.5 min (38 atoms, 180 k-points) on 16 vCPUs, summing to 82 min.", "r²SCAN single point (38 atoms, 60 k-points, spin-polarised, light settings): 7.8 min on 32 vCPUs (Intel Xeon).", "r²SCAN relaxation, 5 runs (spin-polarised): from 3.1 min (19 atoms, 135 k-points, 7 steps) to 12 min (38 atoms, 81 k-points, 7 steps) on 16 vCPUs, summing to 33 min.", "r²SCAN single point with band energies, 2 runs (19 atoms, 360 k-points, spin-polarised): 2.2 min (bands at 238 k-points) and 2.5 min (bands at 67 k-points) on 16 vCPUs (Intel Xeon).", "r²SCAN single point with density of states (19 atoms, 75 k-points, 600-point k-mesh for the density of states, spin-polarised): 55 s on 16 vCPUs (Intel Xeon).", "r²SCAN+SOC single point with density of states (19 atoms, 75 k-points, 600-point k-mesh for the density of states): 13 min on 16 vCPUs (Intel Xeon).", "Together these used 40 vCPU-hours."]}}